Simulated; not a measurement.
{"formula": "Ba3Mg2In4", "space_group": "C2/m", "property": "plasma frequency and Fermi velocity", "method": {"name": "r²SCAN", "program": "The DFT code and BoltzTraP2 26.3.1", "known_error": "In our tests on 28 metals, its plasma frequencies missed the measured ones by 13% in the median and were mostly too high, most of all in the magnets Fe and FeSn, at 1.7 and 2.6 times the measured."}, "notes": ["BoltzTraP2 interpolated the bands from 1418 irreducible k-points. The sums over the Fermi surface are at 300 K, without spin–orbit coupling. The plasma frequency is Drude's, unscreened. All electrons are taken to have one mean free path λ, which isn't calculated. Correlations that make electrons heavier are left out."], "structure": {"cell": {"a": 12.662, "b": 5.148, "c": 10.035, "beta": 106.78}, "sites": [["Ba", "2a", 0, 0, 0], ["Ba", "4i", 0.3653, 0, 0.312], ["Mg", "4i", 0.3286, 0, 0.6603], ["In", "4i", 0.0891, 0, 0.4196], ["In", "4i", 0.2718, 0, 0.9324]], "relaxed_in": "r²SCAN", "starting_structure": "a calculated one from the Alexandria database"}, "values": {"plasma_frequency_eV": 2.31, "rms_fermi_velocity_1e5_m_per_s": 3.22, "resistivity_times_mean_free_path_1e-16_ohm_m2": 35.3, "lowest_plasma_frequency_eV": 1.74, "highest_plasma_frequency_eV": 2.76, "resistivity_times_mean_free_path_along_best_axis_1e-16_ohm_m2": 24.9, "resistivity_times_mean_free_path_along_worst_axis_1e-16_ohm_m2": 51.0}, "ground_state": {"method": "r²SCAN", "program": "dft", "energy_above_hull_meV_per_atom": 51, "magnetic_order": "none"}, "notes_on_the_results": {"notes": ["The plasma frequency is 2.76 eV along b, 2.30 at 12° from [10−1] and 1.74 at 20° from the normal to the ab plane, with a root mean square of 2.31. On their own k-mesh, these sums have 0.68 states per eV and atom at the Fermi level.", "The resistivity times λ is 24.9 × 10⁻¹⁶ Ω m² along b, 39.5 along a and 51.0 normal to the ab plane, with a harmonic mean of 35.3."]}, "run_times": {"this_property": ["r²SCAN single point with band energies, 7 runs (9 atoms, 180 k-points): from 14 s (bands at 69 k-points) to 49 s (bands at 1,418 k-points) on 16 vCPUs (AMD EPYC), summing to 2.7 min.", "BoltzTraP2, band interpolation and Boltzmann transport, 4 runs (9 atoms): from 3 s (5 bands, 69 irreducible k-points) to 11 s (6 bands, 1,418 irreducible k-points) on 4 vCPUs (AMD EPYC), summing to 21 s.", "Together these used 44 vCPU-minutes."]}}